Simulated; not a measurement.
{"formula": "Sc5Rh2In4", "space_group": "Pbam", "property": "plasma frequency and Fermi velocity", "method": {"name": "r²SCAN", "program": "The DFT code and BoltzTraP2 26.3.1", "known_error": "In our tests on 28 metals, its plasma frequencies missed the measured ones by 13% in the median and were mostly too high, most of all in the magnets Fe and FeSn, at 1.7 and 2.6 times the measured."}, "notes": ["BoltzTraP2 interpolated the bands from 1548 irreducible k-points. The sums over the Fermi surface are at 300 K, without spin–orbit coupling. The plasma frequency is Drude's, unscreened. All electrons are taken to have one mean free path λ, which isn't calculated. Correlations that make electrons heavier are left out."], "values": {"plasma_frequency_eV": 3.07, "rms_fermi_velocity_1e5_m_per_s": 4.12, "resistivity_times_mean_free_path_1e-16_ohm_m2": 22.8, "lowest_plasma_frequency_eV": 2.24, "highest_plasma_frequency_eV": 4.16, "resistivity_times_mean_free_path_along_best_axis_1e-16_ohm_m2": 14.2, "resistivity_times_mean_free_path_along_worst_axis_1e-16_ohm_m2": 35.0}, "structure": {"cell": {"a": 7.665, "b": 17.56, "c": 3.345}, "sites": [["Sc", "2a", 0, 0, 0], ["Sc", "4g", 0.1241, 0.4138, 0], ["Sc", "4g", 0.2436, 0.7212, 0], ["Rh", "4h", 0.0381, 0.306, 0.5], ["In", "4h", 0.0678, 0.8504, 0.5], ["In", "4h", 0.2033, 0.5672, 0.5]], "relaxed_in": "r²SCAN", "starting_structure": "a calculated one from the Materials Project"}, "ground_state": {"method": "r²SCAN", "program": "dft", "energy_above_hull_meV_per_atom": 0, "magnetic_order": "none"}, "notes_on_the_results": {"notes": ["The plasma frequency is 4.16 eV along c, 2.42 along a and 2.24 along b, with a root mean square of 3.07.", "The resistivity times λ is 14.2 × 10⁻¹⁶ Ω m² along c, 31.0 along a and 35.0 along b, with a harmonic mean of 22.8."]}, "run_times": {"this_property": ["r²SCAN single point with band energies, 10 runs (22 atoms, 112 k-points): from 21 s (bands at 45 k-points) to 1.8 min (bands at 774 k-points) on 16 vCPUs (AMD EPYC), summing to 9.6 min.", "BoltzTraP2, band interpolation and Boltzmann transport, 5 runs (22 atoms): from 3 s (11 bands, 45 irreducible k-points) to 16 s (12 bands, 1,548 irreducible k-points) on 4 vCPUs (AMD EPYC), summing to 31 s.", "Together these used 2.6 vCPU-hours."]}}